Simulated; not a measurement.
{"formula": "Mg6NiCu5", "space_group": "Immm", "property": "plasma frequency and Fermi velocity", "method": {"name": "r²SCAN", "program": "The DFT code and BoltzTraP2 26.3.1", "known_error": "In our tests on 28 metals, its plasma frequencies missed the measured ones by 13% in the median and were mostly too high, most of all in the magnets Fe and FeSn, at 1.7 and 2.6 times the measured."}, "notes": ["BoltzTraP2 interpolated the bands from 15718 irreducible k-points. The sums over the Fermi surface are at 300 K, without spin–orbit coupling. The plasma frequency is Drude's, unscreened. All electrons are taken to have one mean free path λ, which isn't calculated. Correlations that make electrons heavier are left out."], "values": {"plasma_frequency_eV": 7.11, "rms_fermi_velocity_1e5_m_per_s": 9.38, "resistivity_times_mean_free_path_1e-16_ohm_m2": 9.45, "lowest_plasma_frequency_eV": 6.89, "highest_plasma_frequency_eV": 7.27, "resistivity_times_mean_free_path_along_best_axis_1e-16_ohm_m2": 9.17, "resistivity_times_mean_free_path_along_worst_axis_1e-16_ohm_m2": 9.84}, "structure": {"cell": {"a": 4.38, "b": 6.219, "c": 13.153}, "sites": [["Mg", "4g", 0, 0.2447, 0], ["Mg", "8l", 0, 0.2526, 0.3357], ["Ni", "2b", 0, 0.5, 0.5], ["Cu", "2c", 0.5, 0.5, 0], ["Cu", "4i", 0, 0, 0.1674], ["Cu", "4j", 0.5, 0, 0.3324]], "relaxed_in": "r²SCAN", "starting_structure": "a calculated one from the Alexandria database"}, "ground_state": {"method": "r²SCAN", "program": "dft", "energy_above_hull_meV_per_atom": 58, "magnetic_order": "none"}, "notes_on_the_results": {"notes": ["The plasma frequency is 7.27 eV along a, 7.16 along b and 6.89 along c, with a root mean square of 7.11. On their own k-mesh, these sums have 0.33 states per eV and atom at the Fermi level.", "The resistivity times λ is 9.17 × 10⁻¹⁶ Ω m² along a, 9.37 along b and 9.84 along c, with a harmonic mean of 9.45.", "The remaining notes are on the crystal's structure and ground state.", "The crystal's relaxation began in space group C2/m with 12 atoms in the primitive cell, and ended within 0.03 Å of the higher symmetry of space group Immm."]}, "run_times": {"this_property": ["r²SCAN single point with band energies, 35 runs (12 atoms, 243 k-points): from 19 s (bands at 304 k-points) to 79 s (bands at 944 k-points) on 16 vCPUs, summing to 23 min.", "BoltzTraP2, band interpolation and Boltzmann transport, 4 runs (12 atoms, 7 bands): from 13 s (121 irreducible k-points) to 37 s (2,342 irreducible k-points) on 4 vCPUs (AMD EPYC), summing to 86 s.", "BoltzTraP2, band interpolation and Boltzmann transport, 2 runs (12 atoms, 7 bands): 2.4 min (7,550 irreducible k-points) and 13 min (15,718 irreducible k-points) on 32 vCPUs (AMD EPYC).", "Together these used 15 vCPU-hours."]}}